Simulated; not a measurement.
{"formula": "Sc3TiRu4", "space_group": "R-3m", "property": "electric field gradients and quadrupole couplings", "method": {"name": "r²SCAN", "program": "dft", "known_error": "In our tests on 74 crystals, 83 quadrupole couplings of various elements lay typically 10% from the measured ones, and within 25% four times in five, though small ones can be far off."}, "notes": ["The gradients are for atoms at rest. Vzz is the tensor's principal value of largest size. A coupling is the size of eQVzz/h, for the isotope's tabulated quadrupole moment Q (Stone, IAEA, INDC(NDS)-0833, 2021). A site's number counts its element's sites in the structure's order."], "caution": "Some of these results are doubtful; see the notes after them.", "values": {"sites": {"Sc1": {"Vzz_1e21_V_per_m2": 0.0}, "Sc2": {"Vzz_1e21_V_per_m2": 0.01}, "Ti": {"Vzz_1e21_V_per_m2": -0.17, "asymmetry": 0.0, "isotope": "49Ti", "quadrupole_coupling_size_MHz": 1.01, "highest_NQR_line_MHz": 0.217}, "Ru1": {"Vzz_1e21_V_per_m2": 1.69, "asymmetry": 0.0, "isotope": "101Ru", "quadrupole_coupling_size_MHz": 18.8, "highest_NQR_line_MHz": 5.64}, "Ru2": {"Vzz_1e21_V_per_m2": -1.39, "asymmetry": 0.0, "isotope": "101Ru", "quadrupole_coupling_size_MHz": 15.5, "highest_NQR_line_MHz": 4.64}}}, "structure": {"cell": {"a": 4.465, "c": 21.895}, "sites": [["Sc", "3a", 0, 0, 0], ["Sc", "6c", 0, 0, 0.2495], ["Ti", "3b", 0, 0, 0.5], ["Ru", "6c", 0, 0, 0.1279], ["Ru", "6c", 0, 0, 0.3785]], "relaxed_in": "r²SCAN", "starting_structure": "a calculated one from the Alexandria database"}, "ground_state": {"method": "r²SCAN", "program": "dft", "energy_above_hull_meV_per_atom": 9, "magnetic_order": "none"}, "notes_on_the_results": {"notes": ["At Sc1, Vzz is under 0.005 in size, and is counted as zero.", "At Ti, Ru1 and Ru2, a coarser mesh of k-points may change the gradient by up to a quarter, or by 0.04 × 10²¹ V/m² where it is small.", "At Sc2 the asymmetry comes out as 0.00, with Vzz along c (towards a neighbouring Ru), and 45Sc's coupling and highest NQR line as 0.03 and 0.007 MHz. Only Vzz is given as a value, and it shows only that the gradient is near zero, since in a metal so small a one may be mostly the k-mesh's noise."]}, "run_times": {"this_property": ["r²SCAN single point with electric field gradients (8 atoms, 2,916 k-points): 12 s on 16 vCPUs (AMD EPYC).", "r²SCAN single point with electric field gradients (8 atoms, 1,372 k-points): 32 s on 4 vCPUs (Intel Xeon).", "Together these used 5.3 vCPU-minutes."]}}